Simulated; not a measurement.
{"title": "First ligand exchange, on Ge(100)-(2×1), with one SH and one H on each dimer, and every SH on the same side of the row: InMe₃ binds at S–H and loses Me as CH₄", "sort": "first ligand exchange", "process": "Steps of this sort occur in a precursor's half-cycle of atomic layer deposition. These molecules and this surface are one of many combinations that were calculated for comparison, and need not be a working process.", "equation": "S–H* + InMe₃ → S–InMe₂* + CH₄", "notation": "A star marks what is bound to the surface. Me is methyl.", "surface": "Ge(100)-(2×1), with one SH and one H on each dimer, and every SH on the same side of the row", "molecules": ["InMe₃, trimethylindium (TMIn)", "CH₄, methane"], "series": [{"series": "on several surfaces: InMe₃ binds at X–H and loses Me as CH₄", "what_changes": "the surface", "here": "Ge(100)-(2×1), with one SH and one H on each dimer, and every SH on the same side of the row"}, {"series": "on Ge(100)-(2×1), with one SH and one H on each dimer, and every SH on the same side of the row: MMe₃ binds at S–H and loses Me as CH₄", "what_changes": "the central atom M", "here": "In"}], "method": {"slab": "The slab was cut from the bulk crystal, with 7 atomic layers and an H-capped back. The lowest 2 layers and their H are held. The best arrangements from annealing with the learned potential PET-MAD-S were at most 0.01 eV lower in DFT. The cell has r²SCAN+rVV10's own lattice constants. For this record DFT relaxed all but the 32 held atoms of the slab's 84 (Ge₅₆H₂₄S₄), in a periodic cell of 11.31 by 11.31 Å at 90° (1.28 nm²) that is 30 Å high.", "dft": "Plane-wave PAW DFT in our DFT code, with a cutoff of 510 eV (around which the plane waves fade out), a 2×2 mesh of k-points shifted from Γ by 0.5 and 0.5 of a step, Gaussian smearing of 0.01 eV and a dipole correction. Each gas is one molecule in a box, at the same cutoff. Structures were converged on r²SCAN+rVV10's own forces, to 0.03 eV/Å unless a doubt says otherwise, by our optimiser, in which a learned potential only chooses the next point. Each energy is then a single point with a search for lower electronic states, magnetic ones included. The values in HSE06-D3(BJ), rev-vdW-DF2, RPBE and ωB97M-V are such single points on r²SCAN+rVV10's structures, and not those methods' own minima or saddles. RPBE has no dispersion term, so can put a state that dispersion binds, as it does a large adsorbed molecule, far too high.", "search": "Paths were searched with the potential PET-MAD (PET-MAD-S 1.6, learned from r²SCAN without spin), with D3(BJ) added. From 8 choices of reacting atoms it relaxed 224 poses with the bonds half made, tried to climb from 32 of them to saddles, and drove the bonds from 20 other starts, and found 19 paths, repeats included. The choices were of these sorts: at an SH bonded to one Ge, with that group's own hydrogen; at an SH bonded to one Ge, with that group's own hydrogen, from a start that also touches an SH bonded to one Ge. A second learned potential made 184 further searches for saddles and relaxed 200 poses of the adsorbed gas. The path that is given began as the second potential's proposal. 6 of the lowest paths were then tried in DFT. The record gives one that runs downhill from the gas if there is one, and otherwise the lowest, preferring those without side reactions. Each saddle has a negative curvature in DFT, and was followed down on both sides. A lower path, or another reaction altogether, may exist. Any barrier between the gas and the path's start wasn't searched for in DFT.", "clusters": "A value “on a cluster” is the slab's in ωB97M-V, plus the named method's less ωB97M-V's on C3H17Ge3InS2, which is cut from each structure around the reacting atoms, with H on its 6 cut bonds. A gas is its own cluster. Those runs are our DFT code's, all-electron and scalar-relativistic, with the functionals in x2c-TZVPPall with added diffuse functions, and with no counterpoise correction. CCSD(T) is on restricted Hartree–Fock orbitals, with a frozen core and frozen natural orbitals, in x2c-TZVPPall, and MP2 adds the step to x2c-QZVPPall with diffuse functions, without extrapolating. Whatever the cluster leaves out, such as most of a molecule's binding by dispersion, stays the hybrid's. As a test of the cut, the change from r²SCAN+rVV10 to ωB97M-V in the barrier differs by 0.00 eV between cluster and slab, or 0% of that value.", "zero_point_terms": "They are harmonic, from the vibrations of 19 atoms at and around the reacting bonds, with all the others held. Each is for r²SCAN+rVV10's own states, and needn't suit a method whose value is between others.", "warnings": "The optimiser's points go through the program's interface for dynamics, which can warn of a trajectory's energy whenever the search jumps to an unrelated structure. A real change of electronic state at a given structure shows against its single point, and is then listed as a doubt."}, "known_errors": ["This sort of step missed our check against measurements. Against 4 measured apparent activation energies, of silanes with silica's OH and of water with Al–CH₃, with zero-point terms added, r²SCAN+rVV10 was off by 0.27 eV on average (31% of their mean size), and too low in 2. On the same structures the error was 0.26 eV (30%) in HSE06-D3(BJ), 0.28 eV (33%) in rev-vdW-DF2, 0.48 eV (56%) in RPBE. Of 5 differences over 0.3 eV between those cases, r²SCAN+rVV10 had the right sign in 3, and was off by 0.45 eV (55%) on average. One reference was measured in supercritical CO₂, and one is our slope through two measured rates. No barrier of a metal precursor, or on a nitride, was checked. As a rough test of energies, one molecule's ligand exchanges in r²SCAN+rVV10 released this share of a whole cycle's measured heat, which includes the film's condensation: 72% for Al₂O₃.", "In 97 random steps of this kind, searched with one potential, a second search with twice the tries found a path more than 0.1 eV lower, or one with no barrier, in 16, where barriers averaged 0.9 eV. Three slower ones hadn't ended, and neither search can find a mechanism that wasn't among its routes.", "On our structures, mostly of non-metals, VASP's single points repeated 133 of r²SCAN+rVV10's barriers to 0.008 eV on average (1% of their mean size), and 159 reaction energies to 0.012 eV (1%). A finer k-mesh moved such values by under 0.01 eV on average (under 1%), and by 0.17 eV at most.", "Energies are electronic ones, extrapolated to no smearing, with no zero-point, thermal or entropy terms and no spin–orbit coupling. They hold for this slab and coverage, and the slab's size wasn't varied for this case."], "reacting_bonds": {"site_and_mechanism": "at an SH bonded to one Ge, with that group's own hydrogen, from a start that also touches an SH bonded to one Ge", "bonds_to_form": ["H76–C86", "In85–S75"], "bonds_to_break": ["S75–H76", "In85–C86"], "pairs_that_the_search_drew_together": ["In85–S81"]}, "outcome": "One saddle was found on the path.", "values": [{"quantity": "barrier", "definition": "The energy of the saddle less that of the path's start.", "eV": {"r²SCAN+rVV10": 0.6, "CCSD(T) on a cluster": 0.82, "HSE06-D3(BJ)": 0.67, "rev-vdW-DF2": 0.59, "RPBE": 0.54, "ωB97M-V": 0.85}, "agreement": "The slab's 4 methods with dispersion span 0.26 eV, or 43% of r²SCAN+rVV10's value.", "zero_point_term_to_add_eV": {"r²SCAN+rVV10": -0.06}}, {"quantity": "saddle's energy from the gas", "definition": "The energy of the saddle less that of the reactants apart. It's negative where the saddle lies below the gas's level.", "eV": {"r²SCAN+rVV10": -0.15, "CCSD(T) on a cluster": 0.06, "HSE06-D3(BJ)": -0.14, "rev-vdW-DF2": -0.03, "RPBE": 0.76, "ωB97M-V": 0.08}, "agreement": "The slab's 4 methods with dispersion disagree on the sign, and span 0.23 eV, or 153% of r²SCAN+rVV10's value. RPBE, without dispersion, has the opposite sign to r²SCAN+rVV10. CCSD(T) on a cluster has the opposite sign to r²SCAN+rVV10.", "zero_point_term_to_add_eV": {"r²SCAN+rVV10": 0.0}}, {"quantity": "reverse barrier", "definition": "The energy of the saddle less that of the path's end.", "eV": {"r²SCAN+rVV10": 2.18, "CCSD(T) on a cluster": 2.36, "HSE06-D3(BJ)": 2.25, "rev-vdW-DF2": 2.13, "RPBE": 2.21, "ωB97M-V": 2.33}, "agreement": "The slab's 4 methods with dispersion span 0.20 eV, or 9% of r²SCAN+rVV10's value.", "zero_point_term_to_add_eV": {"r²SCAN+rVV10": -0.15}}, {"quantity": "largest rise", "definition": "Each method's own largest rise from one state to a later one, between the reactants and the products, among the states that it calculated. In r²SCAN+rVV10 it's from the path's start to the saddle.", "eV": {"r²SCAN+rVV10": 0.6, "CCSD(T) on a cluster": 0.82, "HSE06-D3(BJ)": 0.67, "rev-vdW-DF2": 0.59, "RPBE": 0.76, "ωB97M-V": 0.85}, "agreement": "The slab's 4 methods with dispersion span 0.26 eV, or 43% of r²SCAN+rVV10's value.", "zero_point_term_to_add_eV": {"r²SCAN+rVV10": -0.06}}, {"quantity": "adsorption energy", "definition": "The energy of the path's start less that of the reactants apart. It's negative where the gas binds, before it reacts. Only places near the reacting sites were searched.", "eV": {"r²SCAN+rVV10": -0.74, "CCSD(T) on a cluster": -0.76, "HSE06-D3(BJ)": -0.81, "rev-vdW-DF2": -0.62, "RPBE": 0.22, "ωB97M-V": -0.77}, "agreement": "The slab's 4 methods with dispersion agree on the sign, and span 0.19 eV, or 26% of r²SCAN+rVV10's value. RPBE, without dispersion, has the opposite sign to r²SCAN+rVV10.", "zero_point_term_to_add_eV": {"r²SCAN+rVV10": 0.05}}, {"quantity": "reaction energy", "definition": "The energy of the products apart less that of the reactants apart. It's negative where the step releases energy. The surface after was relaxed from this path's end, and may not be in its lowest form.", "eV": {"r²SCAN+rVV10": -2.17, "CCSD(T) on a cluster": -2.11, "HSE06-D3(BJ)": -2.19, "rev-vdW-DF2": -2.01, "RPBE": -1.54, "ωB97M-V": -2.06}, "agreement": "The slab's 4 methods with dispersion agree on the sign, and span 0.18 eV, or 8% of r²SCAN+rVV10's value. RPBE, without dispersion, has the same sign as r²SCAN+rVV10.", "zero_point_term_to_add_eV": {"r²SCAN+rVV10": 0.11}}, {"quantity": "reaction energy before anything leaves", "definition": "The energy of the path's end less that of the reactants apart.", "eV": {"r²SCAN+rVV10": -2.33, "CCSD(T) on a cluster": -2.29, "HSE06-D3(BJ)": -2.39, "rev-vdW-DF2": -2.16, "RPBE": -1.45, "ωB97M-V": -2.24}, "agreement": "The slab's 4 methods with dispersion agree on the sign, and span 0.23 eV, or 10% of r²SCAN+rVV10's value. RPBE, without dispersion, has the same sign as r²SCAN+rVV10.", "zero_point_term_to_add_eV": {"r²SCAN+rVV10": 0.15}}, {"quantity": "desorption energy of what leaves", "definition": "The energy of the products apart less that of the path's end. It includes the surface's relaxation afterwards, and no barrier to it was searched for.", "eV": {"r²SCAN+rVV10": 0.16, "CCSD(T) on a cluster": 0.19, "HSE06-D3(BJ)": 0.2, "rev-vdW-DF2": 0.15, "RPBE": -0.09, "ωB97M-V": 0.19}, "agreement": "The slab's 4 methods with dispersion agree on the sign, and span 0.05 eV, or 31% of r²SCAN+rVV10's value. RPBE, without dispersion, has the opposite sign to r²SCAN+rVV10.", "zero_point_term_to_add_eV": {"r²SCAN+rVV10": -0.04}}], "rate_constants": {"about": "log₁₀ of rates in s⁻¹ over one saddle at one site, by harmonic transition-state theory. Each takes its method's energies, and r²SCAN+rVV10's quantum vibrations of the atoms that the zero-point terms cover, with those under 50 cm⁻¹ raised to that. The spread is that of the methods with dispersion. It isn't the whole error, since tunnelling, other paths, anharmonic motion and the other atoms' entropy are left out. None is given where a barrier is too low for the theory, or from a molecule that the method binds by under 3kT. They haven't been checked against measurements, and aren't rates of growth or etching.", "tables": [{"of": "From the gas over the saddle. It's for a free site and an ideal gas at 1 Torr, and holds while adsorbed molecules mostly desorb again. None is given where they would mostly fill the site.", "rates": [{"celsius": 100, "log10_per_second": {"r²SCAN+rVV10": 1.1, "CCSD(T) on a cluster": -1.7, "HSE06-D3(BJ)": 1.0, "rev-vdW-DF2": -0.5, "RPBE": -11.2, "ωB97M-V": -2.0}, "spread_in_decades": 3.1}, {"celsius": 200, "log10_per_second": {"r²SCAN+rVV10": 0.7, "CCSD(T) on a cluster": -1.5, "HSE06-D3(BJ)": 0.6, "rev-vdW-DF2": -0.5, "RPBE": -9.0, "ωB97M-V": -1.7}, "spread_in_decades": 2.4}, {"celsius": 300, "log10_per_second": {"r²SCAN+rVV10": 0.5, "CCSD(T) on a cluster": -1.3, "HSE06-D3(BJ)": 0.4, "rev-vdW-DF2": -0.5, "RPBE": -7.5, "ωB97M-V": -1.5}, "spread_in_decades": 2.0}, {"celsius": 400, "log10_per_second": {"r²SCAN+rVV10": 0.4, "CCSD(T) on a cluster": -1.2, "HSE06-D3(BJ)": 0.3, "rev-vdW-DF2": -0.5, "RPBE": -6.4, "ωB97M-V": -1.3}, "spread_in_decades": 1.7}]}, {"of": "From the path's start over the saddle. The molecule can desorb instead, so this doesn't rank gases by how readily they react.", "rates": [{"celsius": 100, "log10_per_second": {"r²SCAN+rVV10": 5.3, "CCSD(T) on a cluster": 2.2, "HSE06-D3(BJ)": 4.3, "rev-vdW-DF2": 5.3, "RPBE": null, "ωB97M-V": 1.8}, "spread_in_decades": 3.5}, {"celsius": 200, "log10_per_second": {"r²SCAN+rVV10": 6.8, "CCSD(T) on a cluster": 4.4, "HSE06-D3(BJ)": 6.1, "rev-vdW-DF2": 6.9, "RPBE": null, "ωB97M-V": 4.1}, "spread_in_decades": 2.8}, {"celsius": 300, "log10_per_second": {"r²SCAN+rVV10": 7.8, "CCSD(T) on a cluster": 5.9, "HSE06-D3(BJ)": 7.2, "rev-vdW-DF2": 7.9, "RPBE": null, "ωB97M-V": 5.6}, "spread_in_decades": 2.3}, {"celsius": 400, "log10_per_second": {"r²SCAN+rVV10": 8.6, "CCSD(T) on a cluster": 6.9, "HSE06-D3(BJ)": 8.0, "rev-vdW-DF2": 8.6, "RPBE": null, "ωB97M-V": 6.6}, "spread_in_decades": 2.0}]}, {"of": "Backwards from the path's end over the saddle. The molecule can desorb instead, so this doesn't rank gases by how readily they react.", "rates": [{"celsius": 100, "log10_per_second": {"r²SCAN+rVV10": -15.6, "CCSD(T) on a cluster": -18.0, "HSE06-D3(BJ)": -16.5, "rev-vdW-DF2": -15.0, "RPBE": null, "ωB97M-V": -17.6}, "spread_in_decades": 3.0}, {"celsius": 200, "log10_per_second": {"r²SCAN+rVV10": null, "CCSD(T) on a cluster": -11.7, "HSE06-D3(BJ)": -10.6, "rev-vdW-DF2": null, "RPBE": null, "ωB97M-V": -11.4}}, {"celsius": 300, "log10_per_second": {"r²SCAN+rVV10": null, "CCSD(T) on a cluster": null, "HSE06-D3(BJ)": -6.7, "rev-vdW-DF2": null, "RPBE": null, "ωB97M-V": null}}]}]}, "notes": ["A separate search over sites and conformers found no product of this equation alone that lies more than 0.05 eV below this path's."], "states": {"about": "All of these are r²SCAN+rVV10's, unless a key names another method. An atom's number is its place in the cell, and a bonded neighbour is any atom within about 1.3 times the sum of the covalent radii, which at a saddle can be a mere contact. Energies count from the surface before the step, with any arriving gas far away. An imaginary wavenumber is from DFT's curvature along a direction that the optimiser's model gave, so its size is a lower limit. Stiff vibrations are the harmonic ones above 1300 cm⁻¹, of the atoms around the reacting bonds alone. Bader's charges are left out where their basins were doubtful, and on a slab with covalent bonds between like atoms, where their signs can mislead. Löwdin's are on another scale, and are too positive by the electrons that their orbitals miss, as their mean shows. A slab's gap and edges are those of the whole thin slab at its k-points, surface states and underside included, so they aren't the material's own. Those points omit Γ, so they can overstate even the slab's gap, and serve only to compare states. Where a molecule has no bound empty level, its LUMO is a state of its box. The dipole is the whole cell's, and is positive where its positive end is on top.", "in_order": [{"state": "the surface before the step", "is": "a minimum", "lengths_Å": {"S75–H76": 1.35}, "stiff_vibrations_per_cm": [2607, 2631], "bonded_neighbours_Å": {"S75": "H76 1.35, Ge50 2.24", "H76": "S75 1.35", "S81": "H82 1.35, Ge55 2.24"}, "loewdin_charges_e": {"S75": -0.23, "H76": 0.16, "S81": -0.21, "mean of all atoms": 0.03}, "gap_eV": {"r²SCAN+rVV10": 1.38, "HSE06-D3(BJ)": 1.78}, "band_edges_from_the_vacuum_eV": {"r²SCAN+rVV10": {"highest_filled": -5.39, "lowest_empty": -4.02}, "HSE06-D3(BJ)": {"highest_filled": -5.61, "lowest_empty": -3.83}}, "dipole_e_Å": -0.36}, {"state": "the arriving gas", "is": "a molecule of InC₃H₉", "lengths_Å": {"In85–C86": 2.17}, "bonded_neighbours_Å": {"In85": "C86 2.17, C90 2.17, C94 2.17", "C86": "H89 1.09, H88 1.09, H87 1.09, In85 2.17"}, "loewdin_charges_e": {"In85": 1.01, "C86": -0.81, "mean of all atoms": 0.03}, "homo_lumo_gap_eV": {"r²SCAN+rVV10": 4.75, "HSE06-D3(BJ)": 5.39}}, {"state": "the path's start", "is": "a minimum", "energy_eV": -0.74, "lengths_Å": {"H76–C86": 3.41, "In85–S75": 2.86, "S75–H76": 1.35, "In85–C86": 2.2, "In85–S81": 4.74}, "bonded_neighbours_Å": {"S75": "H76 1.35, Ge50 2.28, In85 2.86", "H76": "S75 1.35", "S81": "H82 1.35, Ge55 2.24", "In85": "C90 2.17, C94 2.18, C86 2.20, S75 2.86", "C86": "H87 1.09, H89 1.09, H88 1.09, In85 2.20"}, "loewdin_charges_e": {"S75": -0.11, "H76": 0.15, "S81": -0.2, "In85": 0.84, "C86": -0.79, "mean of all atoms": 0.03}, "gap_eV": {"r²SCAN+rVV10": 1.38, "HSE06-D3(BJ)": 1.78}, "dipole_e_Å": -0.46}, {"state": "the saddle", "is": "a saddle", "energy_eV": -0.15, "lengths_Å": {"H76–C86": 1.63, "In85–S75": 2.81, "S75–H76": 1.53, "In85–C86": 2.35, "In85–S81": 3.79}, "angles_deg": {"S75–H76–C86": 173, "In85–C86–H76": 62, "H76–S75–In85": 49, "C86–In85–S75": 75}, "imaginary_wavenumber_per_cm": 757, "bonded_neighbours_Å": {"S75": "H76 1.53, Ge50 2.24, In85 2.81", "H76": "S75 1.53, In85 2.14", "S81": "H82 1.35, Ge55 2.25", "In85": "C94 2.14, C90 2.15, C86 2.35, H76 2.14, S75 2.81", "C86": "H89 1.09, H88 1.09, H87 1.10, In85 2.35"}, "loewdin_charges_e": {"S75": -0.28, "H76": 0.18, "S81": -0.2, "In85": 0.91, "C86": -0.8, "mean of all atoms": 0.03}, "gap_eV": {"r²SCAN+rVV10": 1.38, "HSE06-D3(BJ)": 1.78}, "dipole_e_Å": -0.09}, {"state": "the path's end", "is": "a minimum", "energy_eV": -2.33, "lengths_Å": {"H76–C86": 1.09, "In85–S75": 2.51, "S75–H76": 3.18, "In85–C86": 4.53, "In85–S81": 2.78}, "bonded_neighbours_Å": {"S75": "Ge50 2.20, In85 2.51", "H76": "C86 1.09", "S81": "H82 1.35, Ge55 2.30, In85 2.78", "In85": "C94 2.15, C90 2.16, S75 2.51, S81 2.78", "C86": "H89 1.09, H88 1.09, H87 1.09, H76 1.09"}, "loewdin_charges_e": {"S75": -0.4, "H76": 0.18, "S81": -0.11, "In85": 0.78, "C86": -0.65, "mean of all atoms": 0.03}, "gap_eV": {"r²SCAN+rVV10": 1.36, "HSE06-D3(BJ)": 1.76}, "dipole_e_Å": -0.13}, {"state": "the surface after the step", "is": "a minimum", "lengths_Å": {"In85–S75": 2.51, "In85–S81": 2.78}, "bonded_neighbours_Å": {"S75": "Ge50 2.20, In85 2.51", "S81": "H82 1.35, Ge55 2.30, In85 2.78", "In85": "C94 2.15, C90 2.16, S75 2.51, S81 2.78"}, "loewdin_charges_e": {"S75": -0.4, "S81": -0.11, "In85": 0.79, "mean of all atoms": 0.03}, "gap_eV": {"r²SCAN+rVV10": 1.36, "HSE06-D3(BJ)": 1.76}, "band_edges_from_the_vacuum_eV": {"r²SCAN+rVV10": {"highest_filled": -5.07, "lowest_empty": -3.71}, "HSE06-D3(BJ)": {"highest_filled": -5.29, "lowest_empty": -3.53}}, "dipole_e_Å": -0.14}, {"state": "the leaving gas", "is": "a molecule of CH₄", "lengths_Å": {"H76–C86": 1.09}, "bonded_neighbours_Å": {"H76": "C86 1.09", "C86": "H88 1.09, H87 1.09, H89 1.09, H76 1.09"}, "loewdin_charges_e": {"H76": 0.21, "C86": -0.65, "mean of all atoms": 0.04}, "homo_lumo_gap_eV": {"r²SCAN+rVV10": 9.73, "HSE06-D3(BJ)": 10.18}}]}, "structures": {"about": "Positions in Å of the reacting groups and the atoms that hold them, with the vacuum along +z. The slab is periodic in its plane, so two bonded atoms may be printed a cell apart. The minima and saddles are r²SCAN+rVV10's.", "the path's start": "Ge50 9.02 7.94 15.24; Ge55 11.84 10.80 15.26; S75 8.27 8.69 17.26; H76 7.24 7.81 17.32; S81 10.98 11.41 17.23; H82 12.14 11.85 17.75; In85 9.78 7.31 19.26; C86 9.12 5.30 18.66; H87 9.94 4.58 18.69; H88 8.75 5.33 17.63; H89 8.32 4.93 19.31; C90 8.74 8.29 20.89; H91 7.68 8.04 20.88; H92 8.85 9.37 20.83; H93 9.16 7.97 21.85; C94 11.76 7.91 18.60; H95 12.45 7.07 18.60; H96 11.70 8.29 17.58; H97 12.17 8.71 19.22", "the saddle": "Ge50 9.01 7.95 15.26; Ge55 11.85 10.77 15.26; S75 8.22 8.69 17.23; H76 8.50 7.47 18.11; S81 11.09 11.34 17.30; H82 12.23 11.95 17.68; In85 10.05 8.31 19.32; C86 8.85 6.30 19.19; H87 9.50 5.86 19.96; H88 8.92 5.62 18.34; H89 7.84 6.28 19.59; C90 9.04 9.62 20.69; H91 7.97 9.50 20.58; H92 9.31 10.66 20.48; H93 9.32 9.39 21.72; C94 12.04 7.90 18.64; H95 12.36 6.91 18.98; H96 12.05 7.91 17.55; H97 12.74 8.65 19.00", "the path's end": "Ge50 8.99 7.97 15.33; Ge55 11.85 10.76 15.18; S75 8.17 8.64 17.26; H76 8.87 5.72 18.30; S81 11.01 11.46 17.20; H82 12.19 11.74 17.79; In85 10.10 9.31 18.72; C86 9.04 4.91 19.01; H87 9.28 5.34 19.99; H88 9.87 4.29 18.67; H89 8.14 4.30 19.09; C90 9.22 10.55 20.25; H91 8.66 9.93 20.96; H92 8.53 11.26 19.79; H93 9.98 11.09 20.79; C94 11.77 7.96 18.69; H95 11.48 7.02 19.17; H96 12.08 7.73 17.67; H97 12.62 8.39 19.22"}, "run_times": ["search for the step's paths with the learned potential PET-MAD and D3(BJ) (97 atoms): 1,740 s on 16 vCPUs (Intel Xeon).", "first guesses at the step's saddles with the learned potential PET-MAD and D3(BJ) (97 atoms): 268 s on 16 vCPUs (AMD EPYC).", "searches for saddles and their ends with a learned potential, and not DFT, 3 runs (97 atoms): 50 to 163 s each on one shared H100.", "turning groups about their bonds, with no energies: 2 s on 4 vCPUs (AMD EPYC).", "relaxations with a learned potential, and not DFT, 2 runs (92 to 97 atoms): 11 to 46 s each on one shared H100.", "checks of the proposed structures with the learned potential PET-MAD and D3(BJ), 2 runs (97 atoms): 24 to 79 s each on 8 vCPUs (AMD EPYC, Intel Xeon).", "r²SCAN+rVV10 relaxation in our DFT code, with the learned potential PET-MAD choosing the steps, 11 runs (84 to 97 atoms): 71 to 340 s each on 16 vCPUs (AMD EPYC, Intel Xeon).", "r²SCAN+rVV10 single point in our DFT code, with a search for lower electronic states, 14 runs (84 to 97 atoms): 109 to 433 s each on 16 vCPUs (AMD EPYC, AMD EPYC 9755, Intel Xeon).", "r²SCAN+rVV10 relaxation of a molecule in our DFT code, with the learned potential PET-MAD choosing the steps, 3 runs (5 to 13 atoms): 16 to 34 s each on 8 vCPUs (AMD EPYC).", "r²SCAN+rVV10 single point of a molecule in our DFT code, with a search for lower electronic states, 3 runs (5 to 13 atoms): 22 to 38 s each on 8 vCPUs (AMD EPYC, AMD EPYC 9755).", "r²SCAN+rVV10 search for saddles and their ends in our DFT code, with the learned potential PET-MAD choosing the steps (97 atoms): 5,271 s on 16 vCPUs (AMD EPYC).", "search for the lowest product with the learned potential PET-MAD and D3(BJ) (97 atoms): 202 s on 16 vCPUs (Intel Xeon).", "rev-vdW-DF2 single point of a molecule in our DFT code, with a search for lower electronic states, 2 runs (5 to 13 atoms): 16 to 30 s each on 8 vCPUs (AMD EPYC, AMD EPYC 9755).", "RPBE single point of a molecule in our DFT code, with a search for lower electronic states, 2 runs (5 to 13 atoms): 9 to 18 s each on 8 vCPUs (AMD EPYC, AMD EPYC 9755).", "HSE06-D3(BJ) single point of a molecule in our DFT code, with a search for lower electronic states, 2 runs (5 to 13 atoms): 17 to 39 s each on 8 vCPUs (AMD EPYC, AMD EPYC 9755).", "ωB97M-V single point of a molecule in our DFT code, with a search for lower electronic states, 2 runs (5 to 13 atoms): 41 to 93 s each on 8 vCPUs (AMD EPYC).", "rev-vdW-DF2 single point in our DFT code, with a search for lower electronic states (84 atoms): 109 s on 16 vCPUs (AMD EPYC).", "RPBE single point in our DFT code, with a search for lower electronic states (84 atoms): 104 s on 16 vCPUs (AMD EPYC).", "HSE06-D3(BJ) single point in our DFT code, with a search for lower electronic states (84 atoms): 28 s on one H200.", "ωB97M-V single point in our DFT code, with a search for lower electronic states (84 atoms): 65 s on one H200.", "rev-vdW-DF2 single points on 4 structures in our DFT code, with a search for lower electronic states (97 atoms): 503 s on 16 vCPUs (Intel Xeon).", "RPBE single points on 4 structures in our DFT code, with a search for lower electronic states (97 atoms): 1,593 s on 16 vCPUs (Intel Xeon).", "HSE06-D3(BJ) single points on 4 structures in our DFT code, with a search for lower electronic states (97 atoms): 103 s on one H100.", "ωB97M-V single points on 4 structures in our DFT code, with a search for lower electronic states (97 atoms): 262 s on one H100.", "r²SCAN+rVV10 force constants by finite differences in our DFT code, 5 runs (84 to 97 atoms): 1,056 to 3,618 s each on 16 vCPUs (AMD EPYC, Intel Xeon, Intel Xeon 6975P-C).", "r²SCAN+rVV10 force constants by finite differences in our DFT code, 2 runs (5 to 13 atoms): 76 to 418 s each on 8 vCPUs (AMD EPYC).", "single points of a molecule or a capped cluster in HSE06-D3(BJ), ωB97M-V, r²SCAN+rVV10, in a triple-zeta basis, in our DFT code, 7 runs (5 to 26 atoms): 6 to 82 s each on 8 vCPUs (AMD EPYC, AMD EPYC 9845, Intel Xeon).", "CCSD(T) of a molecule or a capped cluster in a triple-zeta basis, with MP2 in a quadruple-zeta one, in our DFT code (13 atoms): 80 s on 16 vCPUs (Intel Xeon).", "CCSD(T) of a molecule or a capped cluster in a triple-zeta basis, with MP2 in a quadruple-zeta one, in our DFT code, 2 runs (5 to 13 atoms): 6 to 46 s each on 8 vCPUs (AMD EPYC, Intel Xeon).", "CCSD(T) of a molecule or a capped cluster in a triple-zeta basis, with MP2 in a quadruple-zeta one, in our DFT code, 4 runs (21 to 26 atoms): 121 to 157 s each on 32 vCPUs (AMD EPYC)."]}